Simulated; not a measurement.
{"formula": "Ba2AuS", "space_group": "Pmmn", "property": "relaxed structure and formation energy", "method": {"name": "r²SCAN+rVV10", "program": "dft"}, "notes": ["A learned potential took the relaxation's first steps, and DFT finished it. No distortion of lower symmetry was looked for, except any that an order of spins or orbitals brings, so the crystal may be unstable against one.", "The values with spin–orbit coupling rest on a further run, with no atom moved. All the others leave it out.", "The hull is built from a list of measured and predicted phases of these elements, in the same method. Most of those were relaxed by a learned potential and then loosely by DFT, which in a few left the potential's cell as it was.", "In our tests the cohesive energies of 22 transition metals missed by 0.4 eV per atom on average, and a compound carries its elements' errors in proportion.", "The states at the Fermi level are averaged over about 0.1 eV.", "A label such as Ba1 counts that element's sites, in the structure's order.", "The formation energy is relative to bcc Ba, fcc Au and orthorhombic S₈.", "Our list of phases has no other structure of this formula, so none was compared."], "structure": {"origin_choice": 2, "cell": {"a": 4.505, "b": 6.496, "c": 9.368}, "sites": [["Ba", "2a", 0.25, 0.25, 0.1217], ["Ba", "2a", 0.25, 0.25, 0.6448], ["Au", "2b", 0.25, 0.75, 0.6168], ["S", "2b", 0.25, 0.75, 0.1126]], "relaxed_in": "r²SCAN+rVV10", "before_relaxation": {"source": "a calculated one from the Open Quantum Materials Database", "space_group": "Pmmn", "origin_choice": 2, "cell": {"a": 4.592, "b": 6.598, "c": 9.451}, "sites": [["Ba", "2a", 0.25, 0.25, 0.1197], ["Ba", "2a", 0.25, 0.25, 0.6461], ["Au", "2b", 0.25, 0.75, 0.6176], ["S", "2b", 0.25, 0.75, 0.1118]]}}, "values": {"formation_energy_eV_per_atom": -1.501, "energy_above_hull_meV_per_atom": 101, "cohesive_energy_eV_per_atom": 4.34, "band_gap_eV": 0.0, "states_at_fermi_level_per_eV_per_atom": 0.51, "unenhanced_sommerfeld_coefficient_mJ_per_K2_per_mol_of_atoms": 1.21, "density_g_per_cm3": 6.1, "volume_Å3_per_atom": 34.27, "magnetic_order": "none", "formation_energy_with_spin_orbit_eV_per_atom": -1.492, "band_gap_with_spin_orbit_eV": 0.0, "states_at_fermi_level_with_spin_orbit_per_eV_per_atom": 0.52, "dimensions_of_bonding": 3, "is_polar": false, "nearest_neighbours_Å": {"Ba–S": 3.15, "Ba–Au": 3.26}, "neighbours": {"Ba1": "4 S (2 at 3.15 and 2 at 3.25 Å) and 2 Au at 3.33 Å [BaS₄, with angles of 89, 91 and 177°]", "Ba2": "2 S at 3.20 Å and 4 Au (2 at 3.26 and 2 at 3.33 Å)", "Au": "6 Ba (2 at 3.26 and 4 at 3.33 Å) [octahedron, angles 85 to 95°]", "S": "6 Ba (2 at 3.15, 2 at 3.20 and 2 at 3.25 Å) [SBa₆ octahedron]"}, "lowest_mixture_of_other_formulas": [{"formula": "BaAu", "space_group": "Pnma", "share_of_atoms": 0.5, "formation_energy_eV_per_atom": -0.756, "structure_is_from": "the Materials Project"}, {"formula": "BaS", "space_group": "Fm-3m", "share_of_atoms": 0.5, "formation_energy_eV_per_atom": -2.448, "structure_is_from": "the Materials Project"}], "energy_above_that_mixture_meV_per_atom": 101}, "notes_on_the_results": {"notes": ["Through its 4 S, Ba1 shares edges with 5 Ba, and corners with 10 Ba (Ba–S–Ba 89 to 179°). Through its 2 S, Ba2 shares an edge with 1 Ba, and corners with 8 Ba (Ba–S–Ba 89 to 179°). That count leaves out Au.", "The relaxation ended with a net 0.17 μB in its cell of 8 atoms, which counts as only a trace, so the final run had no spin."], "on_the_method": {"known_error": "On compounds with a large volume per atom in our tests, it missed measured formation enthalpies by 0.06 eV per atom and volumes by 1.7% on average. Its competing phases and elements may have used any of our builds. Put on one zero, their energies agreed within 0.13 meV per atom in nine of ten, but about one magnetic run in fifty ended in another state."}}, "run_times": {"relaxation_and_ground_state": ["The learned potential PET-MAD, first guess at the structure, which DFT may not use (8 atoms): 13 s on 4 vCPUs (AMD EPYC).", "r²SCAN+rVV10 single point, 3 runs (8 atoms): from 11 s (36 k-points, spin-polarised) to 17 s (120 k-points, spin-polarised, light settings) on 4 vCPUs (AMD EPYC), summing to 39 s.", "r²SCAN+rVV10 single point (8 atoms, 320 k-points): 9 s on 16 vCPUs (AMD EPYC).", "r²SCAN+rVV10 relaxation (8 atoms, 140 k-points, spin-polarised, 4 steps): 19 s on 16 vCPUs (AMD EPYC).", "r²SCAN+rVV10 single point with band energies (8 atoms, 168 k-points, bands at 162 k-points): 8 s on 16 vCPUs (AMD EPYC).", "r²SCAN+rVV10 single point with density of states (8 atoms, 105 k-points, 840-point k-mesh for the density of states): 8 s on 16 vCPUs (AMD EPYC).", "r²SCAN+rVV10+SOC single point with density of states (8 atoms, 105 k-points, 840-point k-mesh for the density of states): 28 s on 16 vCPUs (AMD EPYC).", "Together these used 23 vCPU-minutes."]}}